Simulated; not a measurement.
{"formula": "RhNb3(PO4)6", "space_group": "R3", "property": "band gap", "method": {"name": "HSE06, without phonons or spin–orbit coupling, but for the values that name the coupling", "program": "dft"}, "notes": ["If this gap lies between the filled and the empty d levels of Rh, excitations within that shell can absorb light far below it.", "The change that spin–orbit coupling makes to the gap is from HSE06 made self-consistent with it.", "Coordinates of k are in the reciprocal axes of the conventional cell."], "structure": {"cell": {"a": 8.567, "c": 22.302}, "sites": [["Rh", "3a", 0, 0, 0.0021], ["Nb", "3a", 0, 0, 0.217], ["Nb", "3a", 0, 0, 0.4987], ["Nb", "3a", 0, 0, 0.7131], ["P", "9b", 0.0056, 0.2798, 0.1044], ["P", "9b", 0.0082, 0.7183, 0.6076], ["O", "9b", 0.001, 0.8131, 0.2661], ["O", "9b", 0.0073, 0.8185, 0.5504], ["O", "9b", 0.0586, 0.2168, 0.7595], ["O", "9b", 0.0746, 0.2202, 0.0524], ["O", "9b", 0.1466, 0.4786, 0.1162], ["O", "9b", 0.1588, 0.4743, 0.8293], ["O", "9b", 0.1774, 0.7163, 0.3271], ["O", "9b", 0.1909, 0.7384, 0.6143]], "relaxed_in": "r²SCAN", "starting_structure": "a guess, made by putting other elements into another crystal's structure, and relaxing or resizing it with learned potentials"}, "values": {"band_gap_eV": 3.35, "gap_type": "direct", "valence_top_at": "zone-boundary point k = (0, 0.5, 1)", "conduction_bottom_at": "zone-boundary point k = (0, 0.5, 1)", "least_direct_gap_eV": 3.35, "band_gap_with_spin_orbit_eV": 3.23, "valence_top_with_spin_orbit_at": "near k = (0.52, −0.46, 0.98)", "conduction_bottom_with_spin_orbit_at": "near k = (0.52, −0.46, 0.98)", "least_direct_gap_with_spin_orbit_eV": 3.23}, "ground_state": {"method": "r²SCAN", "program": "dft", "energy_above_hull_meV_per_atom": 0, "band_gap_eV": 2.0, "magnetic_order": "none"}, "notes_on_the_results": {"notes": ["The valence bands are as high at Γ, to within 0.01 eV."], "on_the_method": {"known_error": "In our tests on 13 compounds of Ru, Rh or Os without moments, to which it gave under 2.3 eV, HSE06's gap was always wider than the measured one, by 0.35 eV on average."}}, "run_times": {"this_property": ["HSE06 single point with band energies, 2 runs (34 atoms): 62 s (16 k-points, bands at 3 k-points) and 78 s (25 k-points, bands at 4 k-points) on 16 vCPUs (AMD EPYC).", "r²SCAN+SOC single point with band energies (34 atoms, 16 k-points, with a search for the band edges over many further k-points): 23 s on 16 vCPUs (AMD EPYC).", "HSE06+SOC single point with band energies (34 atoms, 16 k-points, bands at 2 k-points): 10 min on 16 vCPUs (AMD EPYC).", "Together these used 3.4 vCPU-hours."]}}